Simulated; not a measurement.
{"formula": "NaAg2Be2F7", "space_group": "R32", "property": "electric field gradients and quadrupole couplings", "method": {"name": "r²SCAN", "program": "dft", "known_error": "In our tests on 74 crystals, 83 quadrupole couplings of various elements lay typically 10% from the measured ones, and within 25% four times in five, though small ones can be far off."}, "notes": ["The gradients are for atoms at rest. Vzz is the tensor's principal value of largest size. A coupling is the size of eQVzz/h, for the isotope's tabulated quadrupole moment Q (Stone, IAEA, INDC(NDS)-0833, 2021). A site's number counts its element's sites in the structure's order.", "The remaining notes are on the crystal's structure and ground state.", "r²SCAN puts Cu's and Ag's filled d levels too high, so such a compound's gap is typically 1 to 2 eV too narrow, and can close."], "values": {"sites": {"Na": {"Vzz_1e21_V_per_m2": -0.84, "asymmetry": 0.0, "Vzz_axis": "along c", "isotope": "23Na", "quadrupole_coupling_size_MHz": 2.12, "highest_NQR_line_MHz": 1.06}, "Ag": {"Vzz_1e21_V_per_m2": -5.62, "asymmetry": 0.0}, "Be": {"Vzz_1e21_V_per_m2": 0.49, "asymmetry": 0.0, "isotope": "9Be", "quadrupole_coupling_size_MHz": 0.624, "highest_NQR_line_MHz": 0.312}, "F1": {"Vzz_1e21_V_per_m2": 7.47, "asymmetry": 0.0}, "F2": {"Vzz_1e21_V_per_m2": 4.8, "asymmetry": 0.67}}}, "structure": {"cell": {"a": 4.993, "c": 20.612}, "sites": [["Na", "3a", 0, 0, 0], ["Ag", "6c", 0, 0, 0.1771], ["Be", "6c", 0, 0, 0.4224], ["F", "3b", 0, 0, 0.5], ["F", "18f", 0.0152, 0.3077, 0.5922]], "relaxed_in": "r²SCAN", "starting_structure": "a calculated one from the Alexandria database"}, "ground_state": {"method": "r²SCAN", "program": "dft", "energy_above_hull_meV_per_atom": 44, "magnetic_order": "none"}, "run_times": {"this_property": ["r²SCAN single point with electric field gradients (12 atoms, 320 k-points): 16 s on 4 vCPUs (Intel Xeon)."]}}